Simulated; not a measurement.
{"material": "amorphous SiO₂/largely crystalline HfO₂ with an oxide layer of 75% W and 25% Rb", "family": "dipole layers between amorphous silica and largely crystalline hafnia", "design": {"dopant": "W", "codopant": "Rb", "share": 25}, "added_cations_1e14_per_cm2": {"Rb": 1.81, "W": 5.44}, "method": "Learned potentials made this structure. NEP89 quenched the two films, and PET-MAD relaxed them, and then, with every mass set to 25 u, melted the middle of the stack at 5000 K, held it at 3200 K for 4.5 ps, cooled it to 1400 K in 9 ps and then to 100 K, and relaxed it. r²SCAN at 500 eV (PAW, Γ point, dipole correction) then relaxed it for up to 12 steps, towards 0.12 eV/Å. Atoms tagged 0 stayed where the potentials put them, and those tagged 2 moved as one body. The undoped stacks' and crystalline oxides' values were calculated beforehand in the DFT code, with the same PAW files. A threshold shift is the vacuum step of a blank, which is the same stack with a layer of HfO₂, less this stack's.", "check_against_measurements": "This method missed its check: for six elements, differences between mean shifts were 0.32 V off, where 0.25 was allowed and predicting no change gives 0.44. That supports a large change's direction, and not its size. The other quantities are unchecked. No measured shift was compared for Rb. No measured shift was compared for W.", "limits": "There is no silicon channel, gate metal or fixed charge, and the layer was put at the interface by hand. The potentials have no explicit long-range electrostatics. PET-MAD's energies favour large dipoles more than r²SCAN's do, so it probably exaggerates differences between layers. The slab's free faces can set its gap. The melt's height is fixed by an assumed volume for each oxide, which the added thickness mostly repeats.", "note": "This is one small glass. Its step scatters from glass to glass by 0.6 to 1.2 V, depending on the layer, so only the mean of many is a prediction. A state's shares are as the DFT code divides it among the atoms, and another division would give other shares.", "zero_of_the_shifts": "The blank only adds HfO₂ to HfO₂, which should shift nothing, yet its vacuum step lies 0.26 ± 0.05 V from that of the stack with no layer, for an unknown cause. So the zero of these shifts is unsure by about that much, and those from the blank were mostly more negative than the measured ones.", "threshold_shift_of_all_cells_V": {"mean": -0.943, "standard_error": 0.091, "cells": 125, "mean_from_the_stack_with_no_layer": -0.665}, "r2SCAN": {"vacuum_step_hafnia_less_silica_eV": -1.386, "slab_gap_eV": 3.144, "highest_filled_state_shares": {"Si": 0.0, "O": 0.96, "Hf": 0.03, "W": 0.01, "Rb": 0.0}, "lowest_empty_state_shares": {"Si": 0.0, "O": 0.38, "Hf": 0.07, "W": 0.54, "Rb": 0.0}, "threshold_shift_V": -0.01, "largest_force_left_eV_per_angstrom": 0.084, "dopants": {"Rb": {"effective_coordination_number": 6.64, "oxygen_bond_angstrom": 2.987, "share_of_its_oxygens_on_Si": 0.31, "share_of_its_oxygens_on_Hf": 0.38}, "W": {"effective_coordination_number": 4.48, "oxygen_bond_angstrom": 1.837, "share_of_its_oxygens_on_Si": 0.18, "share_of_its_oxygens_on_Hf": 0.54}}, "Si_O_Si_bridges": 45, "oxygens_on_one_Si": 6, "O_O_bonds": 0}, "structure_from_the_learned_potentials": {"cell_angstrom": [10.5, 10.5, 30.0], "elements": "Si O O Si O O O O O O O O O O Si O O O O Si O Si O Si O O O Si O O Si O Si Si O O O O O Si O O Si Si Si Si Si O O O O O O Si Si O O O Si Si Si Si O O O O O O Si Si O O O O Hf O O Hf Hf O O Hf O O O O O Hf Hf O O Hf Hf O O Hf O O O O O Hf O O O Hf Hf Hf O O Hf O O O Hf O O O O O O O O Hf O Hf Hf Hf Hf O O O O O O O O Hf Hf Hf Hf O O O O O O O O W O W O W O O O Rb O W O O O W O O Rb O O W O", "tags": "100111110011010010000000101011011001100100010100000110010011110011111001221221222221111112221121211121212221121212221122112211212111221212221111111111111111111111111111111", "positions_angstrom": [[5.299, 5.234, 9.715], [6.033, 1.217, 6.14], [3.886, 8.082, 8.456], [2.956, 3.459, 10.76], [7.009, 0.01, 15.937], [0.572, 6.484, 11.679], [10.267, 0.526, 9.644], [6.676, 4.548, 10.306], [4.447, 2.524, 7.866], [1.002, 2.716, 5.103], [3.712, 3.352, 12.167], [7.674, 2.45, 11.48], [8.086, 0.843, 7.825], [1.437, 7.857, 9.556], [3.244, 1.565, 8.396], [6.092, 9.52, 7.672], [1.452, 3.999, 11.117], [9.304, 9.105, 7.874], [6.905, 5.936, 5.868], [1.547, 9.244, 5.707], [5.449, 5.414, 8.119], [9.769, 4.477, 8.335], [0.288, 3.91, 7.235], [2.596, 6.413, 5.83], [6.728, 0.116, 12.318], [10.462, 9.365, 5.427], [8.442, 9.689, 10.241], [6.982, 0.121, 6.842], [4.201, 5.894, 12.926], [3.883, 4.459, 9.887], [2.14, 1.703, 5.718], [9.253, 4.578, 11.464], [4.335, 7.134, 11.906], [4.805, 9.402, 8.643], [7.857, 9.764, 5.774], [8.848, 3.434, 9.204], [2.855, 7.817, 11.704], [8.753, 5.523, 7.645], [1.642, 5.239, 5.232], [3.623, 0.946, 13.743], [5.622, 3.816, 5.967], [9.032, 7.354, 5.811], [8.516, 5.862, 6.081], [7.839, 1.274, 12.605], [4.952, 2.414, 6.316], [9.808, 10.219, 11.046], [9.152, 8.893, 6.239], [4.192, 6.049, 5.81], [2.104, 0.169, 5.166], [2.278, 7.878, 5.125], [9.487, 4.816, 5.22], [2.848, 2.071, 9.891], [0.406, 9.133, 11.552], [5.515, 5.344, 6.483], [2.284, 7.912, 8.207], [5.264, 9.662, 10.194], [2.138, 6.531, 7.385], [2.01, 1.713, 7.354], [8.984, 10.367, 8.82], [1.329, 7.842, 11.163], [0.249, 5.069, 10.948], [8.07, 3.754, 10.619], [3.814, 0.082, 8.234], [1.738, 9.137, 7.31], [0.142, 5.343, 9.371], [9.335, 0.621, 12.308], [5.076, 6.621, 10.542], [4.156, 0.266, 12.377], [5.385, 9.866, 11.808], [0.465, 4.179, 5.645], [3.65, 2.209, 5.368], [5.267, 8.365, 12.473], [7.335, 10.107, 24.831], [2.087, 3.096, 24.848], [7.676, 8.368, 20.648], [2.087, 10.1, 24.836], [4.53, 6.593, 24.897], [2.273, 8.439, 20.794], [5.959, 3.096, 23.357], [9.774, 3.1, 24.894], [7.334, 3.103, 24.824], [0.714, 10.101, 23.364], [9.776, 6.603, 24.888], [10.298, 7.064, 17.26], [9.255, 3.404, 16.419], [0.972, 10.2, 21.328], [6.209, 1.28, 19.318], [5.074, 3.009, 19.167], [7.71, 4.717, 20.728], [2.087, 6.603, 24.847], [4.53, 3.091, 24.892], [0.716, 3.102, 23.373], [2.316, 4.998, 20.752], [1.188, 0.951, 19.206], [10.1, 4.851, 23.079], [3.136, 5.038, 17.29], [2.123, 8.348, 22.884], [3.357, 10.272, 20.942], [6.282, 10.064, 21.281], [1.78, 1.85, 16.18], [7.371, 8.35, 22.879], [10.084, 9.979, 18.76], [10.098, 8.352, 23.073], [8.942, 8.302, 19.019], [2.126, 4.853, 22.891], [8.629, 8.351, 24.461], [3.379, 1.343, 24.47], [7.565, 1.424, 20.818], [4.127, 4.703, 19.919], [7.373, 4.858, 22.875], [4.959, 10.055, 19.619], [4.53, 10.093, 24.895], [3.72, 8.403, 19.371], [9.776, 10.101, 24.887], [8.626, 1.351, 24.458], [7.37, 1.352, 22.873], [0.916, 8.435, 19.357], [6.274, 6.532, 21.136], [10.098, 1.354, 23.074], [4.843, 1.344, 23.073], [3.396, 6.71, 21.123], [6.968, 2.644, 16.901], [4.848, 4.847, 23.082], [3.379, 8.343, 24.47], [6.18, 3.164, 21.226], [4.849, 6.739, 19.663], [8.626, 4.851, 24.462], [2.671, 10.45, 16.763], [5.961, 10.097, 23.362], [1.303, 3.013, 21.189], [4.061, 0.314, 18.029], [2.842, 8.453, 16.528], [2.123, 1.356, 22.885], [4.847, 8.345, 23.079], [9.837, 0.972, 15.107], [7.336, 6.602, 24.841], [0.529, 8.038, 14.64], [0.717, 6.602, 23.37], [5.965, 6.597, 23.367], [3.382, 4.844, 24.475], [10.264, 6.68, 19.321], [6.204, 8.404, 19.281], [6.255, 4.298, 13.699], [3.552, 2.087, 20.249], [1.638, 5.398, 18.879], [0.487, 3.558, 14.233], [8.765, 10.35, 20.397], [1.863, 6.05, 16.053], [3.592, 10.45, 14.998], [1.137, 7.726, 16.223], [6.681, 4.336, 18.907], [8.053, 1.358, 16.047], [7.749, 1.826, 14.124], [0.797, 1.936, 14.703], [0.901, 6.53, 21.169], [1.986, 1.271, 13.452], [4.556, 6.239, 17.75], [9.284, 5.716, 14.185], [8.97, 0.754, 17.547], [2.022, 1.292, 20.771], [8.761, 6.532, 20.784], [0.73, 9.667, 17.026], [9.094, 4.981, 18.76], [4.553, 4.142, 13.742], [4.416, 2.275, 14.224], [7.546, 5.598, 16.406], [5.517, 7.972, 15.687], [3.901, 3.262, 17.646], [8.733, 3.023, 20.72], [8.044, 4.285, 17.393], [3.991, 4.686, 15.34]]}, "structure_after_r2SCAN": {"cell_angstrom": [10.5, 10.5, 30.0], "elements": "Si O O Si O O O O O O O O O O Si O O O O Si O Si O Si O O O Si O O Si O Si Si O O O O O Si O O Si Si Si Si Si O O O O O O Si Si O O O Si Si Si Si O O O O O O Si Si O O O O Hf O O Hf Hf O O Hf O O O O O Hf Hf O O Hf Hf O O Hf O O O O O Hf O O O Hf Hf Hf O O Hf O O O Hf O O O O O O O O Hf O Hf Hf Hf Hf O O O O O O O O Hf Hf Hf Hf O O O O O O O O W O W O W O O O Rb O W O O O W O O Rb O O W O", "tags": "100111110011010010000000101011011001100100010100000110010011110011111001221221222221111112221121211121212221121212221122112211212111221212221111111111111111111111111111111", "positions_angstrom": [[5.288, 5.195, 9.701], [6.033, 1.217, 6.14], [3.886, 8.082, 8.456], [2.931, 3.452, 10.724], [7.173, -0.319, 15.792], [0.566, 6.46, 11.666], [10.296, 0.513, 9.619], [6.643, 4.46, 10.285], [4.447, 2.524, 7.866], [1.002, 2.716, 5.103], [3.718, 3.325, 12.105], [7.704, 2.385, 11.453], [8.086, 0.843, 7.825], [1.458, 7.84, 9.565], [3.244, 1.565, 8.396], [6.092, 9.52, 7.672], [1.431, 3.973, 11.103], [9.304, 9.105, 7.874], [6.905, 5.936, 5.868], [1.547, 9.244, 5.707], [5.449, 5.414, 8.119], [9.769, 4.477, 8.335], [0.288, 3.91, 7.235], [2.596, 6.413, 5.83], [6.775, 0.044, 12.275], [10.462, 9.365, 5.427], [8.481, 9.665, 10.232], [6.982, 0.121, 6.842], [4.303, 5.826, 12.916], [3.842, 4.463, 9.848], [2.14, 1.703, 5.718], [9.237, 4.555, 11.435], [4.373, 7.07, 11.896], [4.805, 9.402, 8.643], [7.857, 9.764, 5.774], [8.852, 3.417, 9.186], [2.883, 7.734, 11.714], [8.753, 5.523, 7.645], [1.642, 5.239, 5.232], [3.671, 0.864, 13.67], [5.622, 3.816, 5.967], [9.032, 7.354, 5.811], [8.516, 5.862, 6.081], [7.878, 1.206, 12.574], [4.952, 2.414, 6.316], [9.858, 10.191, 11.015], [9.152, 8.893, 6.239], [4.192, 6.049, 5.81], [2.104, 0.169, 5.166], [2.278, 7.878, 5.125], [9.487, 4.816, 5.22], [2.827, 2.056, 9.881], [0.454, 9.115, 11.545], [5.515, 5.344, 6.483], [2.284, 7.912, 8.207], [5.309, 9.62, 10.171], [2.138, 6.531, 7.385], [2.01, 1.713, 7.354], [8.994, 10.368, 8.814], [1.358, 7.804, 11.173], [0.236, 5.051, 10.933], [8.062, 3.708, 10.601], [3.814, 0.082, 8.234], [1.738, 9.137, 7.31], [0.14, 5.344, 9.364], [9.39, 0.595, 12.272], [5.1, 6.582, 10.523], [4.176, 0.167, 12.306], [5.432, 9.795, 11.778], [0.465, 4.179, 5.645], [3.65, 2.209, 5.368], [5.321, 8.298, 12.447], [7.6, 9.665, 24.571], [2.352, 2.654, 24.588], [7.93, 7.966, 20.404], [2.352, 9.658, 24.576], [4.795, 6.151, 24.638], [2.528, 7.976, 20.536], [6.224, 2.654, 23.097], [10.039, 2.658, 24.634], [7.599, 2.661, 24.565], [0.979, 9.659, 23.105], [10.041, 6.161, 24.628], [10.503, 6.673, 17.001], [9.289, 3.022, 16.223], [1.215, 9.789, 21.024], [6.458, 0.823, 19.079], [5.337, 2.545, 18.779], [7.938, 4.319, 20.502], [2.352, 6.161, 24.587], [4.796, 2.649, 24.632], [0.981, 2.66, 23.114], [2.529, 4.552, 20.49], [1.605, 0.486, 18.855], [10.365, 4.409, 22.819], [3.332, 4.651, 17.136], [2.388, 7.906, 22.625], [3.619, 9.82, 20.727], [6.522, 9.621, 21.032], [1.782, 1.676, 16.108], [7.636, 7.908, 22.62], [10.317, 9.592, 18.591], [10.363, 7.91, 22.813], [9.193, 7.924, 18.775], [2.391, 4.411, 22.632], [8.894, 7.909, 24.202], [3.644, 0.901, 24.21], [7.801, 1.023, 20.563], [4.276, 4.226, 19.554], [7.638, 4.416, 22.616], [5.215, 9.609, 19.38], [4.795, 9.651, 24.635], [3.991, 7.956, 19.163], [10.041, 9.659, 24.628], [8.891, 0.909, 24.199], [7.635, 0.91, 22.613], [1.182, 8.009, 19.083], [6.516, 6.076, 20.92], [10.364, 0.912, 22.815], [5.108, 0.902, 22.813], [3.645, 6.229, 20.861], [7.041, 2.311, 16.908], [5.113, 4.405, 22.822], [3.644, 7.901, 24.21], [6.434, 2.729, 20.964], [5.113, 6.274, 19.429], [8.891, 4.409, 24.202], [2.749, 10.256, 16.705], [6.226, 9.655, 23.102], [1.573, 2.546, 20.906], [4.297, -0.068, 17.838], [2.997, 8.282, 16.366], [2.388, 0.914, 22.625], [5.112, 7.903, 22.82], [9.91, 0.684, 14.986], [7.601, 6.16, 24.581], [0.774, 7.708, 14.426], [0.982, 6.16, 23.11], [6.23, 6.155, 23.107], [3.647, 4.402, 24.215], [10.498, 6.281, 19.054], [6.466, 7.953, 19.037], [6.419, 4.172, 13.437], [3.858, 1.628, 19.975], [1.779, 4.966, 18.647], [0.496, 3.402, 14.198], [8.999, 9.915, 20.231], [2.176, 5.804, 15.898], [3.628, 10.389, 14.936], [1.354, 7.436, 16.027], [6.805, 4.09, 18.726], [8.18, 1.045, 15.979], [7.802, 1.68, 14.115], [0.816, 1.77, 14.625], [1.152, 6.118, 20.919], [2.048, 1.207, 13.372], [4.742, 5.876, 17.525], [9.285, 5.642, 14.07], [9.114, 0.421, 17.458], [2.336, 0.841, 20.498], [9.009, 6.136, 20.539], [0.815, 9.322, 16.812], [9.26, 4.621, 18.512], [4.721, 4.022, 13.6], [4.566, 2.155, 14.058], [7.618, 5.278, 16.218], [5.595, 7.675, 15.519], [4.102, 2.825, 17.327], [8.963, 2.618, 20.407], [8.137, 3.974, 17.208], [4.279, 4.489, 15.241]]}, "run_times": ["melt and quench of 2 cells with the learned potential PET-MAD, 64 runs (171 atoms): 2,789 to 5,677 s each on 4 vCPUs (AMD EPYC, Intel Xeon).", "r²SCAN relaxation, 128 runs (171 atoms): 146 to 1,477 s each on 16 vCPUs (AMD EPYC, Intel Xeon).", "HSE06 single point, 4 runs (171 atoms): 483 to 1,180 s each on 16 vCPUs (AMD EPYC, Intel Xeon)."]}